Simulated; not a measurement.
{"formula": "SrBiO3", "space_group": "P2_1/c", "property": "spin–orbit splittings at the band edges", "method": {"name": "r²SCAN with spin–orbit coupling", "program": "dft", "known_error": "In our tests on 11 semiconductors with no atom heavier than tellurium, r²SCAN's split-off energies were typically 5% under the measured ones (in Carrier and Wei, arXiv:cond-mat/0403409), while its gaps are usually too narrow, and its spin splittings have had only one test against measurement (Sakano et al., arXiv:1205.3005)."}, "notes": ["The bands, and so the gap, were made self-consistent with spin–orbit coupling, with no atom moved.", "The crystal has an inversion, which with time reversal keeps every level twofold, so no band's spins are split.", "Coordinates of k are in the reciprocal axes of the conventional cell.", "The remaining notes are on the crystal's structure and ground state.", "With spin–orbit coupling a gap in r²SCAN is usually too narrow, so it needn't be nearer the real one than the gap without."], "caution": "The crystal's structure or ground state is in some doubt; see the notes after the results.", "structure": {"cell": {"a": 5.948, "b": 6.128, "c": 10.362, "beta": 124.94}, "sites": [["Sr", "4e", 0.2365, 0.0502, 0.7507], ["Bi", "2a", 0, 0, 0], ["Bi", "2d", 0.5, 0, 0.5], ["O", "4e", 0.1298, 0.2154, 0.4413], ["O", "4e", 0.2344, 0.6932, 0.4476], ["O", "4e", 0.3419, 0.0417, 0.2376]], "relaxed_in": "r²SCAN", "starting_structure": "a measured one from the Crystallography Open Database"}, "values": {"r²SCAN_gap_without_the_coupling_eV": 0.72, "r²SCAN_gap_with_the_coupling_eV": 0.62, "valence_top_at": "near k = (0.49, 0.5, 0)", "conduction_bottom_at": "zone-boundary point k = (0.5, 0, 0)", "valence_spin_splitting_meV": 0, "valence_spin_splitting_coefficient_α_eV_Å": 0, "conduction_spin_splitting_meV": 0, "conduction_spin_splitting_coefficient_α_eV_Å": 0}, "ground_state": {"method": "r²SCAN", "program": "dft", "energy_above_hull_meV_per_atom": 0, "magnetic_order": "none"}, "notes_on_the_results": {"notes": ["Without the coupling, neither edge is a threefold level that lies clear of the other bands, so no split-off energy is given.", "The remaining notes are on the crystal's structure and ground state.", "Learned potentials relaxed some other structures of this formula and put them higher, and DFT didn't calculate them, so one may still be lower.", "At its size, the gap in r²SCAN is typically 20 to 40% too narrow, by our tests, and can be under half the real one."]}, "run_times": {"this_property": ["r²SCAN+SOC single point with band energies (20 atoms, 60 k-points, with a search for the band edges): 10 min on 16 vCPUs (AMD EPYC)."]}}